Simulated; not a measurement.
{"title": "CH₃F breaking the last Si–O back bond of (*O)SiF₃, on amorphous SiO₂ with 4.1 F per nm² (after 2 HF), at site 1", "sort": "cleavage of the last back bond", "process": "chemical etching, by neutral molecules or atoms in a vacuum, with no ions, light or solvent", "equation": "(*O)SiF₃ + CH₃F(g) → *OCH₃ + SiF₄(g)", "notation": "A star marks an atom that is bound to the rest of the solid, a dot a dangling bond, and (g) one molecule or atom in the gas.", "surface": "amorphous SiO₂ with 4.1 F per nm². The surface had already been through (*O)₃SiF + HF(g) → (*O)₂SiF₂ + *OH. Then came (*O)₂SiF₂ + HF(g) → (*O)SiF₃ + *OH. Each earlier step gave the lowest such product that a search found, whatever its barrier. The values are those of this slab's site 1 alone, and a glass's other sites can differ widely, even with the same formula.", "molecules": ["CH₃F, fluoromethane"], "series": [{"series": "A molecule breaks one of a surface atom's bonds (the proton's relay: none; the surface: amorphous SiO₂ with 4.1 F per nm²; the site: 1; the bond: to *O (a back bond); the atom's end groups: F₃; the atom's bonds to the solid: 1; the earlier steps: 2 × HF)", "what_changes": "the etchant", "here": "CH₃F"}, {"series": "A molecule breaks one of a surface atom's bonds (the etchant: CH₃F; the proton's relay: none; the atom's end groups: F₃; the atom's bonds to the solid: 1; the earlier steps: 2 × HF; the kind of bond: one to the solid)", "what_changes": "the surface and its site", "here": "amorphous SiO₂ with 4.1 F per nm²; site 1; (*O)SiF₃; bond to *O (a back bond)"}, {"series": "A molecule breaks one of a surface atom's bonds (the etchant: CH₃F; the proton's relay: none; the surface: amorphous SiO₂ with 4.1 F per nm²; the site: 1; the atom's end groups at first: F; the kind of bond: one to the solid; the earlier steps' gas: HF)", "what_changes": "the number of earlier steps on that atom", "here": "2, (*O)SiF₃, bond to *O (a back bond)"}], "method": {"slab": "The slab was cut from a glass that the learned potential PET-MAD-S 1.6 quenched from the melt, and that r²SCAN+rVV10 relaxed to zero stress. Its lower part is held, and the cut bonds there are capped with H or OH. That potential chose which silanols to condense, and annealed the top, and r²SCAN+rVV10 then chose among several forms. F took the place of every silanol's OH, and one Si bears two. For this record DFT relaxed all but the 34 held atoms of the slab's 99 (Si₂₉H₈O₅₄F₈), in a periodic cell of 12.05 by 12.04 Å at 91° (1.45 nm²) that is 25 Å high. The cell's sides and the held atoms' places were set beforehand, with our DFT code, another plane-wave PAW code.", "dft": "Plane-wave PAW DFT in VASP 6.6.1, with a cutoff of 500 eV, the Γ point alone, Gaussian smearing of 0.01 eV and a dipole correction. Each gas is one molecule in a box, at the same cutoff. The PAW datasets are VASP's C_GW_new, F_GW_new, H_GW, O_GW_new and Si, whose projectors are applied in real space on slabs. Structures were converged on r²SCAN+rVV10's own forces, to 0.03 eV/Å unless a doubt says otherwise, by our optimiser, in which a learned potential only chooses the next point. Each energy is then a single point from a fresh start, with its total moment held at a whole number. Where a closed shell on a slab had orbitals that polarise easily, or a narrow gap, a start with opposed moments was tried too, and a triplet if that won, if the gap was narrow or, in r²SCAN+rVV10, if one atom had filled and empty levels close together. A molecule with a small gap was tried at other total moments. Other methods began from r²SCAN+rVV10's moments, and on a slab kept an open shell's total. The lowest state is given, and that search can miss a lower one. The values in HSE06-D3(BJ), rev-vdW-DF2 and RPBE are such single points on r²SCAN+rVV10's structures, and not those methods' own minima or saddles. RPBE has no dispersion term, so can put a state that dispersion binds, as it does a large adsorbed molecule, far too high. Short launches in RPBE start each run, seed its spins, and print the charges of r²SCAN+rVV10's orbitals, which they then hold still. Their energies and forces, of which VASP can warn, aren't used. HSE06's exact exchange is on VASP's coarser grid (PRECFOCK = Fast), which by an estimate puts about 1% of such cases off by 0.02 to 0.05 eV, or over 10% of a small value.", "search": "Paths were searched with the potential PET-MAD (PET-MAD-S 1.6, learned from r²SCAN without spin), with D3(BJ) added. From 1 choice of reacting atoms it relaxed 112 poses with the bonds half made, tried to climb from 16 of them to saddles, and drove the bonds from 10 other starts, and found 7 paths, repeats included. 2 of the lowest paths were then tried in DFT. The record gives one that runs downhill from the gas if there is one, and otherwise the lowest, preferring those without side reactions. Each saddle has a negative curvature in DFT, and was followed down on both sides. A lower path, or another reaction altogether, may exist. Any barrier between the gas and the path's start wasn't searched for in DFT. Beside those counts, a second search from 40 new starts, with another learned potential, offered DFT no further path. The lowest product was also sought by a second search, from new starts.", "clusters": "A value “on a cluster” is the slab's in HSE06-D3(BJ), plus the named method's less HSE06-D3(BJ)'s on CH6F4OSi2, which is cut from each structure around the reacting atoms, with H on its 3 cut bonds. A gas is its own cluster. Those runs are PySCF's, all-electron and scalar-relativistic (X2C), with density fitting and no counterpoise correction. The functionals are in x2c-TZVPPall with added diffuse functions, and the VV10 and rVV10 terms are evaluated on densities that were converged without them. CCSD(T) is on restricted Hartree–Fock orbitals in x2c-TZVPPall, with a frozen core, and without the empty natural orbitals that MP2 and HSE06 hardly fill. MP2 adds those orbitals and the step to x2c-QZVPPall with diffuse functions, without extrapolating. Whatever the cluster leaves out, such as most of a molecule's binding by dispersion, stays the hybrid's. As a test of the cut, the change from r²SCAN+rVV10 to HSE06-D3(BJ) in the barrier differs by 0.02 eV between cluster and slab, or 1% of that value. In six steps of deposition, ωB97M-V's values on a cluster lay a mean 0.07 eV (6%) from its values on the whole slab in our DFT code, mostly binding more, and 0.19 eV (25%) for one adsorption.", "zero_point_terms": "They are harmonic, from the vibrations of 11 atoms at and around the reacting bonds, with all the others held. DFT's are from central differences of 0.03 Å, which soften the turning of an X–H, so that a free H₂'s or HF's reads up to about 200i cm⁻¹. "}, "known_errors": ["Where 17 saddles from the same search were set against experiments, mostly for small molecules on silicon and metals, r²SCAN+rVV10's energy from the gas was off by 0.38 eV on average (70% of their mean size), and too low in 16. Against seven measured activation energies of eliminations from silanes, halodisilanes and germanes in the gas, r²SCAN+rVV10 with zero-point terms was off by 0.18 eV on average (8%), and missed our mark on the changes between like reactions (0.28 eV off, or about 100% of their mean size). On those molecules ωB97M-V (7%) and CCSD(T) (5%) met our marks. The highest step of one atom's removal didn't predict the measured activation energies of eight whole etches of Si and SiO₂, and missed our mark. Three of those, all by halogens or their atoms, had a stage for which no path to a stable product was found, and the other five were off by 0.8 eV on average (about 80%). These checks, and any counts of repeated searches, are from calculations in our DFT code, another code. The quickest 26 of 28 steps that were searched afresh in both codes had the same sort of outcome, though in one a search found only a part of the path. Their r²SCAN+rVV10 barriers and other energies differed by a mean 0.018 eV (under 2%), and by at most 0.05 eV but for two reaction energies (0.13 and 0.28 eV), whose searches probably found different products. The other 2 weren't compared.", "In a random 44 steps with a whole barrier, a harder search from another seed moved that by a mean 0.04 eV (3%), and lowered no highest saddle by over 0.05 eV, but in two it found only a barrier 0.3 or 0.5 eV (5 or 48%) higher. Of eight with a partial or stray path, it lowered one by 1.05 eV (75% of those barriers' mean). Of 11 with no barrier, it gave a saddle in one. ", "Energies are electronic ones, extrapolated to no smearing, with no zero-point, thermal or entropy terms and no spin–orbit coupling. They hold for this slab and coverage, and the slab's size wasn't varied for this case.", "A surface that earlier steps prepared may not be in its lowest form. "], "reacting_bonds": {"mechanism_searched": "The reacting Si atom gains F, and the O atom from which it parts gains CH₃.", "site_and_mechanism": "directly", "bonds_to_form": ["Si74–F104", "O63–C100"], "bonds_to_break": ["F104–C100", "Si74–O63"]}, "outcome": "One saddle was found on the path.", "values": [{"quantity": "barrier", "definition": "The energy of the saddle less that of the adsorbed complex. The path itself starts 0.14 eV above the latter, and no barrier between those two was calculated.", "eV": {"r²SCAN+rVV10": 2.69, "CCSD(T) on a cluster": 3.1, "HSE06-D3(BJ)": 3.05, "rev-vdW-DF2": 2.74, "RPBE": 3.6, "ωB97M-V on a cluster": 2.92}, "agreement": "The slab's 3 methods with dispersion span 0.36 eV, or 13% of r²SCAN+rVV10's value.", "zero_point_term_to_add_eV": {"r²SCAN+rVV10": -0.03}}, {"quantity": "saddle's energy from the gas", "definition": "The energy of the saddle less that of the reactants apart. It's negative where the saddle lies below the gas's level.", "eV": {"r²SCAN+rVV10": 2.34, "CCSD(T) on a cluster": 2.76, "HSE06-D3(BJ)": 2.71, "rev-vdW-DF2": 2.39, "RPBE": 3.45, "ωB97M-V on a cluster": 2.58}, "agreement": "The slab's 3 methods with dispersion agree on the sign, and span 0.37 eV, or 16% of r²SCAN+rVV10's value. RPBE, without dispersion, has the same sign as r²SCAN+rVV10.", "zero_point_term_to_add_eV": {"r²SCAN+rVV10": 0.0}}, {"quantity": "reverse barrier", "definition": "The energy of the saddle less that of the path's end.", "eV": {"r²SCAN+rVV10": 2.39, "CCSD(T) on a cluster": 2.8, "HSE06-D3(BJ)": 2.71, "rev-vdW-DF2": 2.43, "RPBE": 3.18, "ωB97M-V on a cluster": 2.6}, "agreement": "The slab's 3 methods with dispersion span 0.32 eV, or 13% of r²SCAN+rVV10's value.", "zero_point_term_to_add_eV": {"r²SCAN+rVV10": -0.07}}, {"quantity": "adsorption energy", "definition": "The energy of the adsorbed complex less that of the reactants apart. It's negative where the gas binds, before it reacts. Only places near the reacting sites were searched.", "eV": {"r²SCAN+rVV10": -0.35, "CCSD(T) on a cluster": -0.34, "HSE06-D3(BJ)": -0.34, "rev-vdW-DF2": -0.35, "RPBE": -0.16, "ωB97M-V on a cluster": -0.34}, "agreement": "The slab's 3 methods with dispersion agree on the sign, and span 0.01 eV, or 3% of r²SCAN+rVV10's value. RPBE, without dispersion, has the same sign as r²SCAN+rVV10.", "zero_point_term_to_add_eV": {"r²SCAN+rVV10": 0.03}}, {"quantity": "reaction energy", "definition": "The energy of the products apart less that of the reactants apart. It's negative where the step releases energy. The surface after was relaxed from this path's end, and may not be in its lowest form.", "eV": {"r²SCAN+rVV10": -0.05, "CCSD(T) on a cluster": -0.06, "HSE06-D3(BJ)": -0.01, "rev-vdW-DF2": -0.13, "RPBE": -0.34, "ωB97M-V on a cluster": -0.02}, "agreement": "The slab's 3 methods with dispersion agree on the sign, and span 0.12 eV. RPBE, without dispersion, has the same sign as r²SCAN+rVV10.", "zero_point_term_to_add_eV": {"r²SCAN+rVV10": 0.02}}, {"quantity": "reaction energy before anything leaves", "definition": "The energy of the path's end less that of the reactants apart.", "eV": {"r²SCAN+rVV10": -0.06, "CCSD(T) on a cluster": -0.04, "HSE06-D3(BJ)": 0.0, "rev-vdW-DF2": -0.03, "RPBE": 0.27, "ωB97M-V on a cluster": -0.01}, "agreement": "The slab's 3 methods with dispersion span 0.06 eV. RPBE, without dispersion, has the opposite sign to r²SCAN+rVV10.", "zero_point_term_to_add_eV": {"r²SCAN+rVV10": 0.08}}, {"quantity": "desorption energy of what leaves", "definition": "The energy of the products apart less that of the path's end. It includes the surface's relaxation afterwards, and no barrier to it was searched for.", "eV": {"r²SCAN+rVV10": 0.01, "CCSD(T) on a cluster": -0.02, "HSE06-D3(BJ)": -0.01, "rev-vdW-DF2": -0.1, "RPBE": -0.61, "ωB97M-V on a cluster": 0.0}, "agreement": "The slab's 3 methods with dispersion lie on both sides of zero, and span 0.11 eV.", "zero_point_term_to_add_eV": {"r²SCAN+rVV10": -0.05}}], "rate_constants": {"about": "log₁₀ of rates in s⁻¹ over one saddle at one site, by harmonic transition-state theory. Each takes its method's energies, and r²SCAN+rVV10's quantum vibrations of the atoms that the zero-point terms cover, with those under 50 cm⁻¹ raised to that. The spread is that of the methods with dispersion. It isn't the whole error, since tunnelling, other paths, anharmonic motion and the other atoms' entropy are left out. None is given where a barrier is too low for the theory, or from a molecule that the method binds by under 3kT. They haven't been checked against measurements, and aren't rates of growth or etching.", "tables": [{"of": "From the gas over the saddle. It's for a free site and an ideal gas at 1 Torr, and holds while adsorbed molecules mostly desorb again. None is given where they would mostly fill the site.", "rates": [{"celsius": 25, "log10_per_second": {"r²SCAN+rVV10": -38.9, "CCSD(T) on a cluster": -46.1, "HSE06-D3(BJ)": -45.3, "rev-vdW-DF2": -39.8, "RPBE": -57.7, "ωB97M-V on a cluster": -43.1}, "spread_in_decades": 7.2}, {"celsius": 250, "log10_per_second": {"r²SCAN+rVV10": -21.9, "CCSD(T) on a cluster": -26.0, "HSE06-D3(BJ)": -25.5, "rev-vdW-DF2": -22.4, "RPBE": -32.6, "ωB97M-V on a cluster": -24.2}, "spread_in_decades": 4.1}, {"celsius": 600, "log10_per_second": {"r²SCAN+rVV10": -12.5, "CCSD(T) on a cluster": -15.0, "HSE06-D3(BJ)": -14.7, "rev-vdW-DF2": -12.9, "RPBE": -19.0, "ωB97M-V on a cluster": -14.0}, "spread_in_decades": 2.5}]}, {"of": "From the adsorbed complex over the saddle. The molecule can desorb instead, so this doesn't rank gases by how readily they react.", "rates": [{"celsius": 25, "log10_per_second": {"r²SCAN+rVV10": -34.5, "CCSD(T) on a cluster": -41.4, "HSE06-D3(BJ)": -40.5, "rev-vdW-DF2": -35.3, "RPBE": -49.9, "ωB97M-V on a cluster": -38.3}, "spread_in_decades": 6.9}, {"celsius": 250, "log10_per_second": {"r²SCAN+rVV10": -15.4, "CCSD(T) on a cluster": -19.3, "HSE06-D3(BJ)": -18.8, "rev-vdW-DF2": -15.9, "RPBE": null, "ωB97M-V on a cluster": -17.6}, "spread_in_decades": 3.9}, {"celsius": 600, "log10_per_second": {"r²SCAN+rVV10": -5.1, "CCSD(T) on a cluster": -7.5, "HSE06-D3(BJ)": -7.2, "rev-vdW-DF2": -5.4, "RPBE": null, "ωB97M-V on a cluster": -6.5}, "spread_in_decades": 2.4}]}]}, "notes": ["Where two minima follow each other on the path, the saddle between them wasn't located. They can differ in conformation or in bonding.", "Si74–O63 parted between intermediate 1 and the path's end, along a rough scan that rose by 0.03 eV at most and stayed below the highest saddle.", "A separate search over sites and conformers found no product of this equation alone that lies more than 0.05 eV below this path's."], "states": {"about": "All of these are r²SCAN+rVV10's, unless a key names another method. An atom's number is its place in the cell, and a bonded neighbour is any atom within about 1.3 times the sum of the covalent radii, which at a saddle can be a mere contact. Energies count from the surface before the step, with any arriving gas far away. An imaginary wavenumber is from DFT's curvature along a direction that the optimiser's model gave, so its size is roughly a lower limit. Stiff vibrations are the harmonic ones above 1300 cm⁻¹, of the atoms around the reacting bonds alone. A slab's gap and edges are those of the whole thin slab at its k-points, surface states and underside included, so they aren't the material's own. Where a molecule has no bound empty level, its LUMO is a state of its box. The dipole is the whole cell's, and is positive where its positive end is on top. Bader's charges are from VASP's smooth valence density, in basins that critic2 found, and in tests lay up to 0.23 e from those of our DFT code (about 6% of Si's, and 10% of H's). ", "in_order": [{"state": "the surface before the step", "is": "a minimum", "lengths_Å": {"Si74–O63": 1.6}, "bonded_neighbours_Å": {"O63": "Si74 1.60, Si48 1.61", "Si74": "F98 1.56, F96 1.57, F94 1.57, O63 1.60"}, "bader_charges_e": {"O63": -1.62, "Si74": 3.29}, "gap_eV": {"r²SCAN+rVV10": 6.56, "HSE06-D3(BJ)": 7.71}, "band_edges_from_the_vacuum_eV": {"r²SCAN+rVV10": {"highest_filled": -8.7, "lowest_empty": -2.14}, "HSE06-D3(BJ)": {"highest_filled": -9.67, "lowest_empty": -1.96}}, "dipole_e_Å": -0.75, "angles_deg": {"Si74–O63–Si48": 145}}, {"state": "the arriving gas", "is": "a molecule of CH₃F", "lengths_Å": {"F104–C100": 1.39}, "stiff_vibrations_per_cm": [1467, 1481, 1483, 3018, 3108, 3110], "bonded_neighbours_Å": {"C100": "H103 1.09, H101 1.09, H102 1.09, F104 1.39", "F104": "C100 1.39"}, "bader_charges_e": {"C100": 0.56, "F104": -0.67}, "homo_lumo_gap_eV": {"r²SCAN+rVV10": 8.3, "HSE06-D3(BJ)": 9.04}}, {"state": "the adsorbed complex", "is": "a minimum off the path, the lowest that was found with the gas whole, which may lie at another site", "energy_eV": -0.35, "lengths_Å": {"F104–C100": 1.42, "F104–H97": 1.71, "F104–O78": 2.65}, "stiff_vibrations_per_cm": [1465, 1476, 1480, 3047, 3155, 3158], "bonded_neighbours_Å": {"O78": "H97 0.98, Si71 1.62", "H97": "O78 0.98", "C100": "H103 1.09, H102 1.09, H101 1.09, F104 1.42", "F104": "C100 1.42"}, "bader_charges_e": {"O78": -1.49, "H97": 0.71, "C100": 0.56, "F104": -0.67, "sum over the atoms from the gas": 0.03}, "gap_eV": {"r²SCAN+rVV10": 6.55, "HSE06-D3(BJ)": 7.69}, "dipole_e_Å": -0.52}, {"state": "the path's start", "is": "a minimum", "energy_eV": -0.21, "lengths_Å": {"Si74–F104": 2.8, "O63–C100": 4.19, "F104–C100": 1.41, "Si74–O63": 1.6}}, {"state": "the saddle", "is": "a saddle", "energy_eV": 2.34, "lengths_Å": {"Si74–F104": 1.71, "O63–C100": 2.25, "F104–C100": 2.17, "Si74–O63": 1.7}, "angles_deg": {"C100–F104–Si74": 94, "O63–Si74–F104": 84, "F104–C100–O63": 62, "Si74–O63–C100": 91}, "imaginary_wavenumber_per_cm": 426, "stiff_vibrations_per_cm": [1388, 1433, 3119, 3311, 3330], "bonded_neighbours_Å": {"O63": "Si48 1.64, Si74 1.70", "Si74": "F96 1.59, F98 1.61, F94 1.67, F104 1.71, O63 1.70", "C100": "H103 1.08, H102 1.08, H101 1.08", "F104": "Si74 1.71"}, "bader_charges_e": {"O63": -1.52, "Si74": 3.3, "C100": 0.03, "F104": -0.77}, "gap_eV": {"r²SCAN+rVV10": 2.81, "HSE06-D3(BJ)": 4.13}, "dipole_e_Å": -0.1}, {"state": "intermediate 1", "is": "a minimum", "energy_eV": 0.78, "lengths_Å": {"Si74–F104": 1.62, "O63–C100": 1.49, "F104–C100": 2.63, "Si74–O63": 1.86}}, {"state": "the path's end", "is": "a minimum", "energy_eV": -0.06, "lengths_Å": {"Si74–F104": 1.56, "O63–C100": 1.43, "F104–C100": 3.26, "Si74–O63": 3.83}, "stiff_vibrations_per_cm": [1477, 1487, 1523, 3042, 3127, 3134], "bonded_neighbours_Å": {"O63": "C100 1.43, Si48 1.60", "Si74": "F96 1.56, F94 1.56, F98 1.56, F104 1.56", "C100": "H101 1.09, H102 1.09, H103 1.09, O63 1.43", "F104": "Si74 1.56"}, "bader_charges_e": {"O63": -1.39, "Si74": 3.29, "C100": 0.54, "F104": -0.83}, "gap_eV": {"r²SCAN+rVV10": 5.81, "HSE06-D3(BJ)": 6.87}, "dipole_e_Å": -0.41}, {"state": "the surface after the step", "is": "a minimum", "lengths_Å": {"O63–C100": 1.43}, "stiff_vibrations_per_cm": [1470, 1475, 1489, 3000, 3076, 3131], "bonded_neighbours_Å": {"O63": "C100 1.43, Si48 1.61", "C100": "H103 1.09, H102 1.09, H101 1.10, O63 1.43"}, "bader_charges_e": {"O63": -1.39, "C100": 0.53}, "gap_eV": {"r²SCAN+rVV10": 5.96, "HSE06-D3(BJ)": 7.01}, "band_edges_from_the_vacuum_eV": {"r²SCAN+rVV10": {"highest_filled": -8.03, "lowest_empty": -2.07}, "HSE06-D3(BJ)": {"highest_filled": -8.93, "lowest_empty": -1.92}}, "dipole_e_Å": -0.7}, {"state": "the leaving gas", "is": "a molecule of SiF₄", "lengths_Å": {"Si74–F104": 1.56}, "bonded_neighbours_Å": {"Si74": "F98 1.56, F96 1.56, F94 1.56, F104 1.56", "F104": "Si74 1.56"}, "bader_charges_e": {"Si74": 3.3, "F104": -0.82}, "homo_lumo_gap_eV": {"r²SCAN+rVV10": 10.5, "HSE06-D3(BJ)": 11.51}}]}, "structures": {"about": "Positions in Å of the reacting groups and the atoms that hold them, with the vacuum along +z. The minima and saddles are r²SCAN+rVV10's. The slab is periodic in its plane, so two bonded atoms may be printed a cell apart.", "the path's start": "Si48 7.52 2.55 11.96; O63 6.73 3.25 13.19; Si74 5.20 3.03 13.62; F94 4.74 1.62 13.08; F96 4.24 4.04 12.89; F98 4.95 3.09 15.16; C100 4.70 6.06 15.56; H101 3.73 5.56 15.45; H102 4.58 7.14 15.53; H103 5.20 5.74 16.47; F104 5.50 5.68 14.47", "the saddle": "Si48 7.46 2.52 11.98; O63 6.65 3.12 13.28; Si74 4.97 3.09 13.55; F94 4.76 1.99 12.31; F96 4.13 4.23 12.83; F98 4.32 2.06 14.59; C100 7.05 2.96 15.49; H101 6.32 2.19 15.68; H102 7.04 3.87 16.07; H103 7.97 2.68 15.00; F104 5.33 4.13 14.85", "the path's end": "Si48 7.46 2.57 11.98; O63 6.56 3.28 13.10; Si74 3.55 4.14 15.30; F94 3.39 2.69 14.73; F96 4.26 5.06 14.26; F98 2.14 4.72 15.65; C100 6.65 3.03 14.50; H101 5.89 2.31 14.79; H102 6.50 3.97 15.03; H103 7.63 2.62 14.79; F104 4.40 4.08 16.61"}, "notes_on_the_results": {"doubts": ["This is one patch of 1.5 nm² of one glass, whose sites differ from each other and from other patches'. It has strained small rings, and hollows about 5 Å deep. Its highest filled level lies at its back."]}, "run_times": ["search for the lowest product with the learned potential PET-MAD and D3(BJ), 3 runs (97 to 104 atoms): 467 to 794 s each on 16 vCPUs (AMD EPYC).", "relaxations with the learned potential PET-MAD and D3(BJ) (99 atoms): 539 s on 8 vCPUs (AMD EPYC).", "search for the step's paths with the learned potential PET-MAD and D3(BJ) (104 atoms): 4,004 s on 16 vCPUs (Intel Xeon).", "starts for a second search with the learned potential PET-MAD and D3(BJ) (104 atoms): 457 s on 8 vCPUs (AMD EPYC).", "searches for saddles and their ends with a learned potential, and not DFT (104 atoms): 225 s on one shared H100.", "first guesses at the step's saddles with the learned potential PET-MAD and D3(BJ) (104 atoms): 564 s on 16 vCPUs (AMD EPYC).", "relaxations with a learned potential, and not DFT (99 atoms): 27 s on one shared H100.", "checks of the proposed structures with the learned potential PET-MAD and D3(BJ) (104 atoms): 49 s on 8 vCPUs (AMD EPYC).", "single points of a molecule or a capped cluster in HSE06-D3(BJ), ωB97M-V, r²SCAN+rVV10, in a triple-zeta basis, in PySCF, 7 runs (5 to 14 atoms): 17 to 127 s each on 8 vCPUs (AMD EPYC, Intel Xeon).", "CCSD(T) of a molecule or a capped cluster in a triple-zeta basis, with MP2 in a quadruple-zeta one, in PySCF, 4 runs (5 to 9 atoms): 13 to 94 s each on 8 vCPUs (AMD EPYC, Intel Xeon).", "CCSD(T) of a molecule or a capped cluster in a triple-zeta basis, with MP2 in a quadruple-zeta one, in PySCF, 3 runs (14 atoms): 356 to 528 s each on 16 vCPUs (AMD EPYC, Intel Xeon)."]}